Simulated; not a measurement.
{"formula": "Fr2PoBr2Cl4", "space_group": "I4/mmm", "property": "Bader charges", "method": {"name": "r²SCAN+rVV10, with Bader's analysis of the density", "program": "our DFT code", "known_error": "In our tests on over 100 crystals, our DFT code's and VASP's mean charges of an element differed by 0.01 e in the median, and by about 0.3 e at most, in perchlorates, where our DFT code's match a calculation with all the electrons."}, "notes": ["A Bader charge is not an oxidation state: in a salt it's usually smaller, and in an alloy it also counts how the atoms share the space.", "Our own script averages the atoms' charges, and gives any maximum of the density on a bond between two like atoms of a non-metal or metalloid to those atoms.", "The values leave out spin–orbit coupling.", "The remaining notes are on the crystal's structure and ground state.", "Nearly all the compounds of Fr and Po from which the hull is built are copies of like elements' compounds, so a missing competing phase is likelier than usual.", "Without spin–orbit coupling, the gap in r²SCAN+rVV10 of a compound of Pb, Bi or Po can be far wider than the real one, as it is in PbTe and Bi₂Te₃.", "With spin–orbit coupling a gap in r²SCAN+rVV10 is usually too narrow, so it needn't be nearer the real one than the gap without."], "structure": {"cell": {"a": 7.667, "c": 10.544}, "sites": [["Fr", "4d", 0, 0.5, 0.25], ["Po", "2a", 0, 0, 0], ["Br", "4e", 0, 0, 0.262], ["Cl", "8h", 0.2411, 0.2411, 0]], "relaxed_in": "r²SCAN+rVV10", "starting_structure": "a guess, made by putting other elements into another crystal's structure, with its cell estimated from like compounds, by learned potentials and a fit to DFT's volumes"}, "values": {"mean_charges_e": {"Fr": 0.88, "Po": 1.87, "Br": -0.55, "Cl": -0.63}, "mean_basin_volumes_Å3": {"Fr": 41.7, "Po": 18.9, "Br": 37.8, "Cl": 33.0}}, "ground_state": {"method": "r²SCAN+rVV10", "program": "our DFT code", "energy_above_hull_meV_per_atom": 3, "magnetic_order": "none"}, "run_times": {"this_property": ["Our DFT code, r²SCAN+rVV10 single point with Bader charges (9 atoms, 5×5×5 k-mesh): 35 s on 4 vCPUs (Intel Xeon)."]}}